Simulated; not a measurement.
{"series": "On the fivefold site of the (01-12) face of a trifluoride of corner-sharing octahedra, a metal atom takes 1 acac in exchange for the surface's halide", "what_changes": "the compound", "about": "These values are gathered from the members' own records, and the series may have further members that aren't given here. A pair of members is compared in the methods that have both. The methods disagree on it if two put it in opposite orders, each by more than any stated margin, and it's otherwise too close to tell if one is within that margin. Signs are counted likewise. A percentage is null where the mean size is within the margin. Agreement between methods doesn't show that they're right.", "quantities": [{"quantity": "the energy to take up the last ligand from its acid, in eV", "methods_and_checks": ["A model of a step in thermal atomic layer etching. Materials and reagents are varied systematically, so this pair needn't be a known or workable etch. Each value is the energy of its equation's right side less the left, so a large positive one is a very unfavourable step. What isn't in square brackets is a gas. Each gas is the one written molecule, though some would condense or form dimers, as those of Al and Ga do strongly. Plane-wave PAW DFT, with no zero-point terms. Learned potentials proposed the structures, r²SCAN+rVV10 converged them, and any other method is a single point on those. RPBE has no dispersion term, so can put a state that dispersion binds, as it does a large adsorbed molecule, far too high. This sort missed our check against the temperatures at which chlorosilanes and TiCl₄ begin to etch fluoride powders, which tests only an order. Over 17 cases, the energy of an atom's whole removal from one flat face in r²SCAN+rVV10 put 28 of 38 like pairs (74%) in the measured order, where the mark was 75% and chance gives 50%. Those cases rest on seven slabs, and no other ligand or sort of surface was tested. With two or more ligands on the atom, one search alone can miss a far lower form. "], "members": [{"member": "AlF₃", "note": "[surface] + Hacac → [Al with 1 acac] + HF. acac is acetylacetonate.", "r²SCAN+rVV10": -1.24, "HSE06-D3(BJ)": -1.2, "rev-vdW-DF2": -1.02, "RPBE": -0.2, "ωB97M-V": -1.32}, {"member": "CrF₃", "note": "[surface] + Hacac → [Cr with 1 acac] + HF. acac is acetylacetonate. HSE06-D3(BJ) and rev-vdW-DF2 are less sure here. Its own record lists a doubt.", "r²SCAN+rVV10": -1.57, "HSE06-D3(BJ)": -1.16, "rev-vdW-DF2": -1.36, "RPBE": -0.05, "ωB97M-V": -1.57}, {"member": "FeF₃", "note": "[surface] + Hacac → [Fe with 1 acac] + HF. acac is acetylacetonate. HSE06-D3(BJ) is less sure here.", "r²SCAN+rVV10": -1.06, "HSE06-D3(BJ)": -0.74, "rev-vdW-DF2": -0.85, "RPBE": 0.14}, {"member": "GaF₃", "note": "[surface] + Hacac → [Ga with 1 acac] + HF. acac is acetylacetonate.", "r²SCAN+rVV10": -1.24, "HSE06-D3(BJ)": -1.16, "rev-vdW-DF2": -1.01, "RPBE": -0.17, "ωB97M-V": -1.33}], "agreement": {"margin": 0.03, "all methods but RPBE": {"on_each_member's_sign": {"agree": 4, "disagree": 0}, "on_each_pair's_order": {"agree": 3, "disagree": 1, "too_close_to_tell": 2}}, "all methods": {"on_each_member's_sign": {"agree": 3, "disagree": 1}, "on_each_pair's_order": {"agree": 3, "disagree": 2, "too_close_to_tell": 1}}, "HSE06-D3(BJ) against r²SCAN+rVV10": {"on_each_member's_sign": {"agree": 4, "disagree": 0}, "on_each_pair's_order": {"agree": 3, "disagree": 1, "too_close_to_tell": 2}, "mean_difference": 0.213, "mean_absolute_difference_as_percent_of_the_mean_size": 16.6, "mean_absolute_difference_in_changes_between_members_as_percent_of_their_mean_size": 88.2}, "rev-vdW-DF2 against r²SCAN+rVV10": {"on_each_member's_sign": {"agree": 4, "disagree": 0}, "on_each_pair's_order": {"agree": 5, "disagree": 0, "too_close_to_tell": 1}, "mean_difference": 0.217, "mean_absolute_difference_as_percent_of_the_mean_size": 17.0, "mean_absolute_difference_in_changes_between_members_as_percent_of_their_mean_size": 4.6}, "ωB97M-V against r²SCAN+rVV10": {"on_each_member's_sign": {"agree": 3, "disagree": 0}, "on_each_pair's_order": {"agree": 2, "disagree": 0, "too_close_to_tell": 1}, "mean_difference": -0.0567, "mean_absolute_difference_as_percent_of_the_mean_size": 4.2, "mean_absolute_difference_in_changes_between_members_as_percent_of_their_mean_size": 27.3}, "RPBE against r²SCAN+rVV10": {"on_each_member's_sign": {"agree": 3, "disagree": 1}, "on_each_pair's_order": {"agree": 3, "disagree": 2, "too_close_to_tell": 1}, "mean_difference": 1.21, "mean_absolute_difference_as_percent_of_the_mean_size": 94.5, "mean_absolute_difference_in_changes_between_members_as_percent_of_their_mean_size": 102.6}}}, {"quantity": "the energy for the atom to leave with its ligands, in eV", "methods_and_checks": ["A model of a step in thermal atomic layer etching. Materials and reagents are varied systematically, so this pair needn't be a known or workable etch. Each value is the energy of its equation's right side less the left, so a large positive one is a very unfavourable step. What isn't in square brackets is a gas. Each gas is the one written molecule, though some would condense or form dimers, as those of Al and Ga do strongly. Plane-wave PAW DFT, with no zero-point terms. Learned potentials proposed the structures, r²SCAN+rVV10 converged them, and any other method is a single point on those. RPBE has no dispersion term, so can put a state that dispersion binds, as it does a large adsorbed molecule, far too high. This sort missed our check against the temperatures at which chlorosilanes and TiCl₄ begin to etch fluoride powders, which tests only an order. Over 17 cases, the energy of an atom's whole removal from one flat face in r²SCAN+rVV10 put 28 of 38 like pairs (74%) in the measured order, where the mark was 75% and chance gives 50%. Those cases rest on seven slabs, and no other ligand or sort of surface was tested. With two or more ligands on the atom, one search alone can miss a far lower form. "], "members": [{"member": "AlF₃", "note": "[Al with 1 acac] → [vacancy] + AlF₂(acac). In r²SCAN+rVV10 the vacancy can heal by 0.7 eV.", "r²SCAN+rVV10": 5.73, "HSE06-D3(BJ)": 5.24, "rev-vdW-DF2": 4.74, "RPBE": 2.55, "ωB97M-V": 5.57}, {"member": "CrF₃", "note": "[Cr with 1 acac] → [vacancy] + CrF₂(acac). In r²SCAN+rVV10 the vacancy can heal by 1.5 eV. HSE06-D3(BJ) and rev-vdW-DF2 are less sure here. Its own record lists a doubt. ", "r²SCAN+rVV10": 7.01, "HSE06-D3(BJ)": 6.34, "rev-vdW-DF2": 5.71, "RPBE": 2.88}, {"member": "FeF₃", "note": "[Fe with 1 acac] → [vacancy] + FeF₂(acac). In r²SCAN+rVV10 the vacancy can heal by 0.5 eV. HSE06-D3(BJ) is less sure here.", "r²SCAN+rVV10": 4.93, "HSE06-D3(BJ)": 4.1, "rev-vdW-DF2": 3.87, "RPBE": 1.71}, {"member": "GaF₃", "note": "[Ga with 1 acac] → [vacancy] + GaF₂(acac). In r²SCAN+rVV10 the vacancy can heal by 1.1 eV.", "r²SCAN+rVV10": 4.9, "HSE06-D3(BJ)": 4.32, "rev-vdW-DF2": 3.83, "RPBE": 1.72, "ωB97M-V": 4.76}], "agreement": {"margin": 0.03, "all methods but RPBE": {"on_each_member's_sign": {"agree": 4, "disagree": 0}, "on_each_pair's_order": {"agree": 5, "disagree": 1}}, "all methods": {"on_each_member's_sign": {"agree": 4, "disagree": 0}, "on_each_pair's_order": {"agree": 5, "disagree": 1}}, "HSE06-D3(BJ) against r²SCAN+rVV10": {"on_each_member's_sign": {"agree": 4, "disagree": 0}, "on_each_pair's_order": {"agree": 5, "disagree": 0, "too_close_to_tell": 1}, "mean_difference": -0.643, "mean_absolute_difference_as_percent_of_the_mean_size": 11.4, "mean_absolute_difference_in_changes_between_members_as_percent_of_their_mean_size": 15.6}, "rev-vdW-DF2 against r²SCAN+rVV10": {"on_each_member's_sign": {"agree": 4, "disagree": 0}, "on_each_pair's_order": {"agree": 5, "disagree": 0, "too_close_to_tell": 1}, "mean_difference": -1.1, "mean_absolute_difference_as_percent_of_the_mean_size": 19.6, "mean_absolute_difference_in_changes_between_members_as_percent_of_their_mean_size": 13.2}, "ωB97M-V against r²SCAN+rVV10": {"on_each_member's_sign": {"agree": 2, "disagree": 0}, "on_each_pair's_order": {"agree": 1, "disagree": 0}, "mean_difference": -0.15, "mean_absolute_difference_as_percent_of_the_mean_size": 2.8, "mean_absolute_difference_in_changes_between_members_as_percent_of_their_mean_size": 2.4}, "RPBE against r²SCAN+rVV10": {"on_each_member's_sign": {"agree": 4, "disagree": 0}, "on_each_pair's_order": {"agree": 5, "disagree": 0, "too_close_to_tell": 1}, "mean_difference": -3.43, "mean_absolute_difference_as_percent_of_the_mean_size": 60.7, "mean_absolute_difference_in_changes_between_members_as_percent_of_their_mean_size": 40.5}}}, {"quantity": "the energy of the whole removal from this site, in eV", "methods_and_checks": ["A model of a step in thermal atomic layer etching. Materials and reagents are varied systematically, so this pair needn't be a known or workable etch. Each value is the energy of its equation's right side less the left, so a large positive one is a very unfavourable step. What isn't in square brackets is a gas. Each gas is the one written molecule, though some would condense or form dimers, as those of Al and Ga do strongly. Plane-wave PAW DFT, with no zero-point terms. Learned potentials proposed the structures, r²SCAN+rVV10 converged them, and any other method is a single point on those. RPBE has no dispersion term, so can put a state that dispersion binds, as it does a large adsorbed molecule, far too high. This sort missed our check against the temperatures at which chlorosilanes and TiCl₄ begin to etch fluoride powders, which tests only an order. Over 17 cases, the energy of an atom's whole removal from one flat face in r²SCAN+rVV10 put 28 of 38 like pairs (74%) in the measured order, where the mark was 75% and chance gives 50%. Those cases rest on seven slabs, and no other ligand or sort of surface was tested. With two or more ligands on the atom, one search alone can miss a far lower form. "], "members": [{"member": "AlF₃", "note": "[surface] + Hacac → [vacancy] + AlF₂(acac) + HF. In r²SCAN+rVV10 the vacancy can heal by 0.7 eV.", "r²SCAN+rVV10": 4.5, "HSE06-D3(BJ)": 4.04, "rev-vdW-DF2": 3.72, "RPBE": 2.35, "ωB97M-V": 4.25}, {"member": "CrF₃", "note": "[surface] + Hacac → [vacancy] + CrF₂(acac) + HF. In r²SCAN+rVV10 the vacancy can heal by 1.5 eV. HSE06-D3(BJ) and rev-vdW-DF2 are less sure here. Its own record lists a doubt. ", "r²SCAN+rVV10": 5.45, "HSE06-D3(BJ)": 5.18, "rev-vdW-DF2": 4.34, "RPBE": 2.83}, {"member": "FeF₃", "note": "[surface] + Hacac → [vacancy] + FeF₂(acac) + HF. In r²SCAN+rVV10 the vacancy can heal by 0.5 eV. HSE06-D3(BJ) is less sure here.", "r²SCAN+rVV10": 3.87, "HSE06-D3(BJ)": 3.36, "rev-vdW-DF2": 3.01, "RPBE": 1.84, "ωB97M-V": 3.84}, {"member": "GaF₃", "note": "[surface] + Hacac → [vacancy] + GaF₂(acac) + HF. In r²SCAN+rVV10 the vacancy can heal by 1.1 eV.", "r²SCAN+rVV10": 3.66, "HSE06-D3(BJ)": 3.16, "rev-vdW-DF2": 2.82, "RPBE": 1.55, "ωB97M-V": 3.44}], "agreement": {"margin": 0.03, "all methods but RPBE": {"on_each_member's_sign": {"agree": 4, "disagree": 0}, "on_each_pair's_order": {"agree": 6, "disagree": 0}}, "all methods": {"on_each_member's_sign": {"agree": 4, "disagree": 0}, "on_each_pair's_order": {"agree": 6, "disagree": 0}}, "HSE06-D3(BJ) against r²SCAN+rVV10": {"on_each_member's_sign": {"agree": 4, "disagree": 0}, "on_each_pair's_order": {"agree": 6, "disagree": 0}, "mean_difference": -0.435, "mean_absolute_difference_as_percent_of_the_mean_size": 10.0, "mean_absolute_difference_in_changes_between_members_as_percent_of_their_mean_size": 12.7}, "rev-vdW-DF2 against r²SCAN+rVV10": {"on_each_member's_sign": {"agree": 4, "disagree": 0}, "on_each_pair's_order": {"agree": 6, "disagree": 0}, "mean_difference": -0.898, "mean_absolute_difference_as_percent_of_the_mean_size": 20.5, "mean_absolute_difference_in_changes_between_members_as_percent_of_their_mean_size": 16.8}, "ωB97M-V against r²SCAN+rVV10": {"on_each_member's_sign": {"agree": 3, "disagree": 0}, "on_each_pair's_order": {"agree": 3, "disagree": 0}, "mean_difference": -0.167, "mean_absolute_difference_as_percent_of_the_mean_size": 4.2, "mean_absolute_difference_in_changes_between_members_as_percent_of_their_mean_size": 26.2}, "RPBE against r²SCAN+rVV10": {"on_each_member's_sign": {"agree": 4, "disagree": 0}, "on_each_pair's_order": {"agree": 6, "disagree": 0}, "mean_difference": -2.23, "mean_absolute_difference_as_percent_of_the_mean_size": 51.0, "mean_absolute_difference_in_changes_between_members_as_percent_of_their_mean_size": 30.2}}}, {"quantity": "the energy of the whole removal from the bulk crystal, in eV", "methods_and_checks": ["A model of a step in thermal atomic layer etching. Materials and reagents are varied systematically, so this pair needn't be a known or workable etch. Each value is the energy of its equation's right side less the left, so a large positive one is a very unfavourable step. What isn't in square brackets is a gas. Each gas is the one written molecule, though some would condense or form dimers, as those of Al and Ga do strongly. Plane-wave PAW DFT, with no zero-point terms. Learned potentials proposed the structures, r²SCAN+rVV10 converged them, and any other method is a single point on those. RPBE has no dispersion term, so can put a state that dispersion binds, as it does a large adsorbed molecule, far too high. This sort missed our check against the temperatures at which chlorosilanes and TiCl₄ begin to etch fluoride powders, which tests only an order. Over 17 cases, the energy of an atom's whole removal from one flat face in r²SCAN+rVV10 put 28 of 38 like pairs (74%) in the measured order, where the mark was 75% and chance gives 50%. Those cases rest on seven slabs, and no other ligand or sort of surface was tested. With two or more ligands on the atom, one search alone can miss a far lower form. "], "members": [{"member": "AlF₃", "note": "[Al's share of the crystal] + Hacac → AlF₂(acac) + HF.", "r²SCAN+rVV10": 2.24, "HSE06-D3(BJ)": 1.94, "rev-vdW-DF2": 1.79, "RPBE": 0.92, "ωB97M-V": 2.04}, {"member": "CrF₃", "note": "[Cr's share of the crystal] + Hacac → CrF₂(acac) + HF. Its own record lists a doubt.", "r²SCAN+rVV10": 2.96, "HSE06-D3(BJ)": 2.68, "rev-vdW-DF2": 2.24, "RPBE": 1.31, "ωB97M-V": 2.93}, {"member": "FeF₃", "note": "[Fe's share of the crystal] + Hacac → FeF₂(acac) + HF.", "r²SCAN+rVV10": 1.94, "HSE06-D3(BJ)": 1.58, "rev-vdW-DF2": 1.37, "RPBE": 0.55, "ωB97M-V": 1.89}, {"member": "GaF₃", "note": "[Ga's share of the crystal] + Hacac → GaF₂(acac) + HF.", "r²SCAN+rVV10": 1.83, "HSE06-D3(BJ)": 1.46, "rev-vdW-DF2": 1.3, "RPBE": 0.41, "ωB97M-V": 1.64}], "agreement": {"margin": 0.03, "all methods but RPBE": {"on_each_member's_sign": {"agree": 4, "disagree": 0}, "on_each_pair's_order": {"agree": 6, "disagree": 0}}, "all methods": {"on_each_member's_sign": {"agree": 4, "disagree": 0}, "on_each_pair's_order": {"agree": 6, "disagree": 0}}, "HSE06-D3(BJ) against r²SCAN+rVV10": {"on_each_member's_sign": {"agree": 4, "disagree": 0}, "on_each_pair's_order": {"agree": 6, "disagree": 0}, "mean_difference": -0.328, "mean_absolute_difference_as_percent_of_the_mean_size": 14.6, "mean_absolute_difference_in_changes_between_members_as_percent_of_their_mean_size": 8.9}, "rev-vdW-DF2 against r²SCAN+rVV10": {"on_each_member's_sign": {"agree": 4, "disagree": 0}, "on_each_pair's_order": {"agree": 6, "disagree": 0}, "mean_difference": -0.567, "mean_absolute_difference_as_percent_of_the_mean_size": 25.3, "mean_absolute_difference_in_changes_between_members_as_percent_of_their_mean_size": 23.0}, "ωB97M-V against r²SCAN+rVV10": {"on_each_member's_sign": {"agree": 4, "disagree": 0}, "on_each_pair's_order": {"agree": 6, "disagree": 0}, "mean_difference": -0.118, "mean_absolute_difference_as_percent_of_the_mean_size": 5.2, "mean_absolute_difference_in_changes_between_members_as_percent_of_their_mean_size": 17.6}, "RPBE against r²SCAN+rVV10": {"on_each_member's_sign": {"agree": 4, "disagree": 0}, "on_each_pair's_order": {"agree": 6, "disagree": 0}, "mean_difference": -1.45, "mean_absolute_difference_as_percent_of_the_mean_size": 64.4, "mean_absolute_difference_in_changes_between_members_as_percent_of_their_mean_size": 27.6}}}, {"quantity": "the energy to take up the last ligand from another reagent, in eV", "methods_and_checks": ["A model of a step in thermal atomic layer etching. Materials and reagents are varied systematically, so this pair needn't be a known or workable etch. Each value is the energy of its equation's right side less the left, so a large positive one is a very unfavourable step. What isn't in square brackets is a gas. Each gas is the one written molecule, though some would condense or form dimers, as those of Al and Ga do strongly. Plane-wave PAW DFT, with no zero-point terms. Learned potentials proposed the structures, r²SCAN+rVV10 converged them, and any other method is a single point on those. RPBE has no dispersion term, so can put a state that dispersion binds, as it does a large adsorbed molecule, far too high. This sort missed our check against the temperatures at which chlorosilanes and TiCl₄ begin to etch fluoride powders, which tests only an order. Over 17 cases, the energy of an atom's whole removal from one flat face in r²SCAN+rVV10 put 28 of 38 like pairs (74%) in the measured order, where the mark was 75% and chance gives 50%. Those cases rest on seven slabs, and no other ligand or sort of surface was tested. With two or more ligands on the atom, one search alone can miss a far lower form. "], "members": [{"member": "AlF₃", "note": "[surface] + Sn(acac)₂ → [Al with 1 acac] + SnF(acac).", "r²SCAN+rVV10": -1.46, "HSE06-D3(BJ)": -1.43, "rev-vdW-DF2": -1.29, "RPBE": -0.77, "ωB97M-V": -1.47}, {"member": "CrF₃", "note": "[surface] + Sn(acac)₂ → [Cr with 1 acac] + SnF(acac). HSE06-D3(BJ) and rev-vdW-DF2 are less sure here. Its own record lists a doubt.", "r²SCAN+rVV10": -1.79, "HSE06-D3(BJ)": -1.39, "rev-vdW-DF2": -1.62, "RPBE": -0.61, "ωB97M-V": -1.72}, {"member": "FeF₃", "note": "[surface] + Sn(acac)₂ → [Fe with 1 acac] + SnF(acac). HSE06-D3(BJ) is less sure here.", "r²SCAN+rVV10": -1.29, "HSE06-D3(BJ)": -0.97, "rev-vdW-DF2": -1.12, "RPBE": -0.43}, {"member": "GaF₃", "note": "[surface] + Sn(acac)₂ → [Ga with 1 acac] + SnF(acac).", "r²SCAN+rVV10": -1.46, "HSE06-D3(BJ)": -1.39, "rev-vdW-DF2": -1.27, "RPBE": -0.74, "ωB97M-V": -1.47}], "agreement": {"margin": 0.03, "all methods but RPBE": {"on_each_member's_sign": {"agree": 4, "disagree": 0}, "on_each_pair's_order": {"agree": 3, "disagree": 1, "too_close_to_tell": 2}}, "all methods": {"on_each_member's_sign": {"agree": 4, "disagree": 0}, "on_each_pair's_order": {"agree": 3, "disagree": 2, "too_close_to_tell": 1}}, "HSE06-D3(BJ) against r²SCAN+rVV10": {"on_each_member's_sign": {"agree": 4, "disagree": 0}, "on_each_pair's_order": {"agree": 3, "disagree": 1, "too_close_to_tell": 2}, "mean_difference": 0.205, "mean_absolute_difference_as_percent_of_the_mean_size": 13.7, "mean_absolute_difference_in_changes_between_members_as_percent_of_their_mean_size": 90.7}, "rev-vdW-DF2 against r²SCAN+rVV10": {"on_each_member's_sign": {"agree": 4, "disagree": 0}, "on_each_pair's_order": {"agree": 5, "disagree": 0, "too_close_to_tell": 1}, "mean_difference": 0.175, "mean_absolute_difference_as_percent_of_the_mean_size": 11.7, "mean_absolute_difference_in_changes_between_members_as_percent_of_their_mean_size": 4.0}, "ωB97M-V against r²SCAN+rVV10": {"on_each_member's_sign": {"agree": 3, "disagree": 0}, "on_each_pair's_order": {"agree": 2, "disagree": 0, "too_close_to_tell": 1}, "mean_difference": 0.0167, "mean_absolute_difference_as_percent_of_the_mean_size": 1.9, "mean_absolute_difference_in_changes_between_members_as_percent_of_their_mean_size": 24.2}, "RPBE against r²SCAN+rVV10": {"on_each_member's_sign": {"agree": 4, "disagree": 0}, "on_each_pair's_order": {"agree": 3, "disagree": 2, "too_close_to_tell": 1}, "mean_difference": 0.863, "mean_absolute_difference_as_percent_of_the_mean_size": 57.5, "mean_absolute_difference_in_changes_between_members_as_percent_of_their_mean_size": 107.3}}}, {"quantity": "the energy of the whole removal from this site by that reagent, in eV", "methods_and_checks": ["A model of a step in thermal atomic layer etching. Materials and reagents are varied systematically, so this pair needn't be a known or workable etch. Each value is the energy of its equation's right side less the left, so a large positive one is a very unfavourable step. What isn't in square brackets is a gas. Each gas is the one written molecule, though some would condense or form dimers, as those of Al and Ga do strongly. Plane-wave PAW DFT, with no zero-point terms. Learned potentials proposed the structures, r²SCAN+rVV10 converged them, and any other method is a single point on those. RPBE has no dispersion term, so can put a state that dispersion binds, as it does a large adsorbed molecule, far too high. This sort missed our check against the temperatures at which chlorosilanes and TiCl₄ begin to etch fluoride powders, which tests only an order. Over 17 cases, the energy of an atom's whole removal from one flat face in r²SCAN+rVV10 put 28 of 38 like pairs (74%) in the measured order, where the mark was 75% and chance gives 50%. Those cases rest on seven slabs, and no other ligand or sort of surface was tested. With two or more ligands on the atom, one search alone can miss a far lower form. "], "members": [{"member": "AlF₃", "note": "[surface] + Sn(acac)₂ → [vacancy] + AlF₂(acac) + SnF(acac). In r²SCAN+rVV10 the vacancy can heal by 0.7 eV.", "r²SCAN+rVV10": 4.27, "HSE06-D3(BJ)": 3.81, "rev-vdW-DF2": 3.46, "RPBE": 1.78, "ωB97M-V": 4.1}, {"member": "CrF₃", "note": "[surface] + Sn(acac)₂ → [vacancy] + CrF₂(acac) + SnF(acac). In r²SCAN+rVV10 the vacancy can heal by 1.5 eV. HSE06-D3(BJ) and rev-vdW-DF2 are less sure here. Its own record lists a doubt. ", "r²SCAN+rVV10": 5.22, "HSE06-D3(BJ)": 4.95, "rev-vdW-DF2": 4.08, "RPBE": 2.27}, {"member": "FeF₃", "note": "[surface] + Sn(acac)₂ → [vacancy] + FeF₂(acac) + SnF(acac). In r²SCAN+rVV10 the vacancy can heal by 0.5 eV. HSE06-D3(BJ) is less sure here.", "r²SCAN+rVV10": 3.64, "HSE06-D3(BJ)": 3.13, "rev-vdW-DF2": 2.75, "RPBE": 1.28, "ωB97M-V": 3.69}, {"member": "GaF₃", "note": "[surface] + Sn(acac)₂ → [vacancy] + GaF₂(acac) + SnF(acac). In r²SCAN+rVV10 the vacancy can heal by 1.1 eV.", "r²SCAN+rVV10": 3.44, "HSE06-D3(BJ)": 2.93, "rev-vdW-DF2": 2.56, "RPBE": 0.98, "ωB97M-V": 3.29}], "agreement": {"margin": 0.03, "all methods but RPBE": {"on_each_member's_sign": {"agree": 4, "disagree": 0}, "on_each_pair's_order": {"agree": 6, "disagree": 0}}, "all methods": {"on_each_member's_sign": {"agree": 4, "disagree": 0}, "on_each_pair's_order": {"agree": 6, "disagree": 0}}, "HSE06-D3(BJ) against r²SCAN+rVV10": {"on_each_member's_sign": {"agree": 4, "disagree": 0}, "on_each_pair's_order": {"agree": 6, "disagree": 0}, "mean_difference": -0.437, "mean_absolute_difference_as_percent_of_the_mean_size": 10.6, "mean_absolute_difference_in_changes_between_members_as_percent_of_their_mean_size": 12.9}, "rev-vdW-DF2 against r²SCAN+rVV10": {"on_each_member's_sign": {"agree": 4, "disagree": 0}, "on_each_pair's_order": {"agree": 6, "disagree": 0}, "mean_difference": -0.93, "mean_absolute_difference_as_percent_of_the_mean_size": 22.5, "mean_absolute_difference_in_changes_between_members_as_percent_of_their_mean_size": 16.8}, "ωB97M-V against r²SCAN+rVV10": {"on_each_member's_sign": {"agree": 3, "disagree": 0}, "on_each_pair's_order": {"agree": 3, "disagree": 0}, "mean_difference": -0.09, "mean_absolute_difference_as_percent_of_the_mean_size": 3.3, "mean_absolute_difference_in_changes_between_members_as_percent_of_their_mean_size": 26.5}, "RPBE against r²SCAN+rVV10": {"on_each_member's_sign": {"agree": 4, "disagree": 0}, "on_each_pair's_order": {"agree": 6, "disagree": 0}, "mean_difference": -2.56, "mean_absolute_difference_as_percent_of_the_mean_size": 61.9, "mean_absolute_difference_in_changes_between_members_as_percent_of_their_mean_size": 30.2}}}]}